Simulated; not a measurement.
{"formula": "C18H16O6", "space_group": "P-1", "property": "electric field gradients and quadrupole couplings", "method": {"name": "r²SCAN+rVV10", "program": "dft", "known_error": "In our tests on 74 crystals, 83 quadrupole couplings of various elements lay typically 10% from the measured ones, and within 25% four times in five, though small ones can be far off."}, "notes": ["The gradients are for atoms at rest. Vzz is the tensor's principal value of largest size. A coupling is the size of eQVzz/h, for the isotope's tabulated quadrupole moment Q (Stone, IAEA, INDC(NDS)-0833, 2021). A site's number counts its element's sites in the structure's order.", "Our tests had no ²H. Where water or a CH₃, NH₃ or NH₄ group turns, a measured coupling is an average, and can be far smaller."], "caution": "The crystal's structure or ground state is in some doubt; see the notes after the results.", "structure": {"cell": {"a": 4.586, "b": 8.363, "c": 9.593, "alpha": 94.07, "beta": 90.09, "gamma": 98.44}, "sites": [["C", "2i", 0.0099, 0.3216, 0.2291], ["C", "2i", 0.0492, 0.485, 0.286], ["C", "2i", 0.107, 0.4051, 0.7706], ["C", "2i", 0.1658, 0.0637, 0.2276], ["C", "2i", 0.1836, 0.7262, 0.882], ["C", "2i", 0.3022, 0.4535, 0.8825], ["C", "2i", 0.3091, 0.6853, 0.4449], ["C", "2i", 0.3404, 0.6144, 0.9386], ["C", "2i", 0.461, 0.3321, 0.9411], ["H", "2i", 0.0547, 1.0057, 0.7673], ["H", "2i", 0.078, 0.2796, 0.7309], ["H", "2i", 0.1096, 0.7289, 0.4848], ["H", "2i", 0.2355, 0.066, 0.1189], ["H", "2i", 0.2161, 0.8497, 0.9276], ["H", "2i", 0.3234, 0.0096, 0.2868], ["H", "2i", 0.4038, 0.7595, 0.362], ["H", "2i", 0.4684, 0.6869, 0.5291], ["O", "2i", 0.1737, 0.2247, 0.2901], ["O", "2i", 0.2443, 0.5196, 0.3922], ["O", "2i", 0.4292, 0.1906, 0.8908]], "relaxed_in": "r²SCAN+rVV10", "starting_structure": "a measured one from the Crystallography Open Database"}, "values": {"sites": {"C1": {"Vzz_1e21_V_per_m2": -3.08, "asymmetry": 0.23}, "C2": {"Vzz_1e21_V_per_m2": -3.06, "asymmetry": 0.16}, "C3": {"Vzz_1e21_V_per_m2": 2.22, "asymmetry": 0.21}, "C4": {"Vzz_1e21_V_per_m2": 4.79, "asymmetry": 0.02}, "C5": {"Vzz_1e21_V_per_m2": 2.29, "asymmetry": 0.25}, "C6": {"Vzz_1e21_V_per_m2": 2.21, "asymmetry": 0.31}, "C7": {"Vzz_1e21_V_per_m2": 4.87, "asymmetry": 0.17}, "C8": {"Vzz_1e21_V_per_m2": 2.16, "asymmetry": 0.3}, "C9": {"Vzz_1e21_V_per_m2": 4.52, "asymmetry": 0.23}, "H1": {"Vzz_1e21_V_per_m2": 2.63, "asymmetry": 0.09, "isotope": "2H", "quadrupole_coupling_size_MHz": 0.182, "highest_NQR_line_MHz": 0.14}, "H2": {"Vzz_1e21_V_per_m2": 2.94, "asymmetry": 0.06, "isotope": "2H", "quadrupole_coupling_size_MHz": 0.203, "highest_NQR_line_MHz": 0.155}, "H3": {"Vzz_1e21_V_per_m2": 2.66, "asymmetry": 0.08, "isotope": "2H", "quadrupole_coupling_size_MHz": 0.184, "highest_NQR_line_MHz": 0.142}, "H4": {"Vzz_1e21_V_per_m2": 2.66, "asymmetry": 0.09, "isotope": "2H", "quadrupole_coupling_size_MHz": 0.184, "highest_NQR_line_MHz": 0.142}, "H5": {"Vzz_1e21_V_per_m2": 2.86, "asymmetry": 0.06, "isotope": "2H", "quadrupole_coupling_size_MHz": 0.198, "highest_NQR_line_MHz": 0.151}, "H6": {"Vzz_1e21_V_per_m2": 2.83, "asymmetry": 0.09, "isotope": "2H", "quadrupole_coupling_size_MHz": 0.195, "highest_NQR_line_MHz": 0.151}, "H7": {"Vzz_1e21_V_per_m2": 2.65, "asymmetry": 0.09, "isotope": "2H", "quadrupole_coupling_size_MHz": 0.183, "highest_NQR_line_MHz": 0.142}, "H8": {"Vzz_1e21_V_per_m2": 2.67, "asymmetry": 0.09, "isotope": "2H", "quadrupole_coupling_size_MHz": 0.185, "highest_NQR_line_MHz": 0.143}, "O1": {"Vzz_1e21_V_per_m2": 17.1, "asymmetry": 0.62, "Vzz_axis": "at 30° to its shortest bond (to C)", "isotope": "17O", "quadrupole_coupling_size_MHz": 10.6, "highest_NQR_line_MHz": 2.99}, "O2": {"Vzz_1e21_V_per_m2": 17.1, "asymmetry": 0.61, "Vzz_axis": "at 31° to its shortest bond (to C)", "isotope": "17O", "quadrupole_coupling_size_MHz": 10.6, "highest_NQR_line_MHz": 2.99}, "O3": {"Vzz_1e21_V_per_m2": -17.3, "asymmetry": 0.14, "Vzz_axis": "at 90° to its shortest bond (to C)", "isotope": "17O", "quadrupole_coupling_size_MHz": 10.7, "highest_NQR_line_MHz": 3.2}}}, "ground_state": {"method": "r²SCAN+rVV10", "program": "dft", "energy_above_hull_meV_per_atom": 246, "magnetic_order": "none"}, "notes_on_the_results": {"notes": ["By Löwdin's projections, O1's p orbital along the axis of Vzz holds 1.25 electrons, and the two across it 1.72 each on average; O2's p orbital along the axis of Vzz holds 1.25 electrons, and the two across it 1.72 each on average; O3's p orbital along the axis of Vzz holds 1.85 electrons, and the two across it 1.45 each on average. These counts move charge from anions to cations, so they compare only between sites with like neighbours, and to about 0.03 electron. In our tests such counts followed large changes of a gradient, but not always those of about 10%.", "The remaining notes are on the crystal's structure and ground state.", "Its volume ends 5% smaller than in the measured structure from which it began. The calculation leaves out thermal and zero-point expansion.", "In our tests on crystals of molecules, so narrow a gap in r²SCAN+rVV10 was typically 25 to 40% narrower than HSE06's, which may itself be too narrow."]}, "run_times": {"this_property": ["r²SCAN+rVV10 single point with electric field gradients (40 atoms, 112 k-points): 19 s on 16 vCPUs (Intel Xeon).", "r²SCAN+rVV10 single point (40 atoms, 112 k-points): 25 s on 16 vCPUs (AMD EPYC).", "Together these used 12 vCPU-minutes."]}}